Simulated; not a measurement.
{"formula": "TiZn2Ga", "space_group": "P4/mmm", "property": "relaxed structure and formation energy", "method": {"name": "r²SCAN", "program": "dft", "known_error": "On alloys and other crystals with few anions or none in our tests, it missed measured formation enthalpies by 0.05 eV per atom and volumes by 1.5% on average. Its competing phases and elements may have used any of our builds. Put on one zero, their energies agreed within 0.13 meV per atom in nine of ten, but about one magnetic run in fifty ended in another state."}, "notes": ["A learned potential took the relaxation's first steps, and DFT finished it. No distortion of lower symmetry was looked for, except any that an order of spins or orbitals brings, so the crystal may be unstable against one.", "The hull is built from a list of measured and predicted phases of these elements, in the same method. Most of those were relaxed by a learned potential and then loosely by DFT, which in a few left the potential's cell as it was.", "In our tests the cohesive energies of 22 transition metals missed by 0.4 eV per atom on average, and a compound carries its elements' errors in proportion.", "The states at the Fermi level are averaged over about 0.1 eV.", "The formation energy is relative to ω-Ti (lower in r²SCAN than its usual form), hcp Zn and α-Ga.", "Our list of phases has no other structure of this formula, so none was compared."], "values": {"formation_energy_eV_per_atom": -0.374, "energy_above_hull_meV_per_atom": 0, "cohesive_energy_eV_per_atom": 2.99, "band_gap_eV": 0.0, "states_at_fermi_level_per_eV_per_atom": 0.34, "unenhanced_sommerfeld_coefficient_mJ_per_K2_per_mol_of_atoms": 0.81, "density_g_per_cm3": 7.04, "volume_Å3_per_atom": 14.65, "magnetic_order": "none", "dimensions_of_bonding": 3, "is_polar": false, "nearest_neighbours_Å": {"Ti–Ga": 2.71, "Zn–Zn": 2.71}, "neighbours": {"Ti": "4 Ga at 2.71 Å and 8 Zn at 2.76 Å [cuboctahedron]", "Zn": "4 Zn at 2.71 Å, 4 Ti at 2.76 Å and 4 Ga at 2.76 Å [cuboctahedron]", "Ga": "4 Ti at 2.71 Å and 8 Zn at 2.76 Å [cuboctahedron]"}, "shortest_distances_of_other_pairs_Å": {"Ti–Ti": 3.84, "Ga–Ga": 3.84}, "lowest_mixture_of_other_formulas": [{"formula": "Ti2Zn3Ga3", "space_group": "Pmmm", "share_of_atoms": 0.667, "formation_energy_eV_per_atom": -0.407, "structure_is_by_analogy": true}, {"formula": "TiZn2", "space_group": "P6_3/mmc", "share_of_atoms": 0.207, "formation_energy_eV_per_atom": -0.29, "structure_is_from": "the Materials Project"}, {"formula": "Ti5Zn39", "space_group": "C2/m", "share_of_atoms": 0.126, "formation_energy_eV_per_atom": -0.119, "structure_is_by_analogy": true}], "energy_above_that_mixture_meV_per_atom": -28}, "structure": {"cell": {"a": 3.837, "c": 3.98}, "sites": [["Ti", "1a", 0, 0, 0], ["Zn", "2e", 0, 0.5, 0.5], ["Ga", "1c", 0.5, 0.5, 0]], "relaxed_in": "r²SCAN", "before_relaxation": {"source": "a calculated one from the Open Quantum Materials Database", "space_group": "P4/mmm", "cell": {"a": 3.865, "c": 4.03}, "sites": [["Ti", "1a", 0, 0, 0], ["Zn", "2e", 0, 0.5, 0.5], ["Ga", "1c", 0.5, 0.5, 0]]}}, "notes_on_the_results": {"notes": ["The relaxed crystal is itself among the listed phases, one built by analogy with a form of HfZn₂Ga.", "No lower state came from starting with parallel or opposed spins."]}, "run_times": {"relaxation_and_ground_state": ["The learned potential PET-MAD, first guess at the structure, which DFT may not use (4 atoms): 14 s on 4 vCPUs (AMD EPYC).", "r²SCAN single point, 11 runs: from 5 s (4 atoms, 588 k-points, light settings) to 13 s (8 atoms, 384 k-points, spin-polarised, light settings) on 4 vCPUs (AMD EPYC), summing to 81 s.", "r²SCAN relaxation (4 atoms, 600 k-points, 4 steps): 10 s on 4 vCPUs (AMD EPYC).", "r²SCAN relaxation (4 atoms, 3,456 k-points, 4 steps): 9 s on 16 vCPUs (AMD EPYC).", "r²SCAN single point with band energies (4 atoms, 700 k-points, bands at 333 k-points): 10 s on 4 vCPUs (AMD EPYC).", "Together these used 10 vCPU-minutes."]}}